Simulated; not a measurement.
{"formula": "Mg8Ni2Pt", "space_group": "C2/m", "property": "Bader charges", "method": {"name": "r²SCAN, with Bader's analysis of the density", "program": "our DFT code", "known_error": "In our tests on over 100 crystals, our DFT code's and VASP's mean charges of an element differed by 0.01 e in the median, and by about 0.3 e at most, in perchlorates, where our DFT code's match a calculation with all the electrons."}, "notes": ["A Bader charge is not an oxidation state: in a salt it's usually smaller, and in an alloy it also counts how the atoms share the space.", "Our own script averages the atoms' charges, and gives any maximum of the density on a bond between two like atoms of a non-metal or metalloid to those atoms.", "Electrons between the atoms, as in an electride, count as an atom's unless the density has a maximum there.", "The values leave out spin–orbit coupling."], "values": {"mean_charges_e": {"Mg": 1.44, "Ni": -3.71, "Pt": -4.1}, "mean_basin_volumes_Å3": {"Mg": 7.3, "Ni": 43.4, "Pt": 49.9}}, "structure": {"cell": {"a": 14.859, "b": 4.416, "c": 6.363, "beta": 110.92}, "sites": [["Mg", "4i", 0.1064, 0, 0.4492], ["Mg", "4i", 0.1696, 0, 0.9382], ["Mg", "4i", 0.3146, 0, 0.7319], ["Mg", "4i", 0.4726, 0, 0.2307], ["Ni", "4i", 0.3131, 0, 0.3217], ["Pt", "2a", 0, 0, 0]], "relaxed_in": "r²SCAN", "starting_structure": "a calculated one from the Alexandria database"}, "ground_state": {"method": "r²SCAN", "program": "our DFT code", "energy_above_hull_meV_per_atom": 71, "magnetic_order": "none"}, "run_times": {"this_property": ["Our DFT code, r²SCAN single point with Bader charges (11 atoms, 480 k-points): 20 s on 16 vCPUs (AMD EPYC)."]}}